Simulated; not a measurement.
{"formula": "CsFeF4", "space_group": "P4/nmm", "property": "phonon spectrum", "method": {"name": "harmonic phonons by finite displacements in r²SCAN+U", "program": "Our DFT code for the forces and phonopy 4.13 for the interpolation, with our own scripts for the force constants and sums", "known_error": "In our tests of r²SCAN, 11 of 136 crystals with a measured structure had an imaginary mode, and in 7 crystals whose lowest mode was at 20i to 73i cm⁻¹, VASP's lay within 9 cm⁻¹ of it."}, "notes": ["The LO–TO splitting is from Born charges and ε∞ found by perturbation theory in our DFT code with PBEsol+U, on the crystal as relaxed in PBEsol+U, with a U of 3.5 eV on Fe, so the longitudinal modes and the highest frequency are less sure than the rest.", "The optical frequencies at Γ are without the shift of the longitudinal modes.", "The zone's boundary is listed only where a wave doubles the cell.", "A negative frequency is an imaginary one.", "The remaining notes are on the crystal's structure and ground state.", "In our tests on five chlorides and bromides, the gap in r²SCAN with a U was up to 1.5 eV too narrow. We have tested no fluoride, whose gap may be several eV too narrow.", "r²SCAN+U can choose the wrong magnetic order, or give one to a crystal that really has none."], "caution": "Some of these results are doubtful; see the notes after them.", "values": {"has_imaginary_modes": null, "highest_frequency_cm-1": 635, "optical_frequencies_at_gamma_cm-1": [-13, 31, 41, 43, 43, 57, 67, 67, 80, 80, 81, 82, 82, 86, 88, 88, 89, 94, 94, 100, 100, 149, 149, 149, 157, 158, 174, 176, 176, 176, 177, 177, 180, 180, 184, 186, 193, 198, 201, 201, 211, 243, 243, 258, 266, 266, 266, 268, 277, 341, 341, 373, 374, 404, 425, 425, 428, 453, 455, 458, 458, 509, 528, 535, 535, 541, 557, 557, 588], "highest_longitudinal_frequency_at_gamma_cm-1": 627, "frequencies_at_zone_boundary_cm-1": {"Z": [6, 38, 39, 42, 42, 46, 46, 51, 51, 57, 67, 67, 78, 82, 82, 83, 88, 93, 93, 93, 94, 100, 119, 119, 148, 149, 149, 158, 168, 173, 176, 177, 177, 177, 177, 178, 178, 180, 180, 183, 191, 202, 202, 205, 246, 246, 256, 264, 264, 281, 281, 286, 342, 342, 363, 368, 400, 404, 405, 405, 453, 456, 459, 459, 503, 554, 554, 555, 558, 558, 587, 635], "X": [34, 34, 36, 36, 46, 46, 62, 62, 70, 70, 75, 75, 77, 77, 83, 83, 83, 83, 89, 89, 91, 91, 122, 122, 150, 150, 155, 155, 156, 156, 170, 170, 173, 173, 177, 177, 185, 185, 198, 198, 221, 221, 237, 237, 246, 246, 266, 266, 272, 272, 274, 274, 318, 318, 358, 358, 418, 418, 435, 435, 456, 456, 459, 459, 531, 531, 539, 539, 564, 564, 583, 583], "M": [38, 38, 52, 52, 61, 61, 62, 62, 65, 65, 66, 66, 72, 72, 78, 78, 88, 88, 104, 104, 109, 109, 126, 126, 147, 147, 149, 149, 163, 163, 170, 170, 173, 173, 173, 173, 200, 200, 201, 201, 239, 239, 245, 245, 252, 252, 268, 268, 269, 269, 284, 284, 307, 307, 310, 310, 434, 434, 435, 435, 446, 446, 447, 447, 534, 534, 536, 536, 585, 585, 585, 585], "R": [40, 40, 45, 45, 52, 52, 63, 63, 65, 65, 71, 71, 81, 81, 85, 85, 90, 90, 94, 94, 97, 97, 127, 127, 149, 149, 153, 153, 157, 157, 157, 157, 176, 176, 178, 178, 180, 180, 198, 198, 221, 221, 238, 238, 247, 247, 272, 272, 274, 274, 278, 278, 300, 300, 355, 355, 403, 403, 421, 421, 425, 425, 456, 456, 556, 556, 557, 557, 581, 581, 589, 589], "A": [42, 42, 53, 53, 58, 58, 61, 61, 65, 65, 70, 70, 84, 84, 88, 88, 92, 92, 105, 105, 106, 106, 126, 126, 148, 148, 150, 150, 151, 151, 152, 152, 181, 181, 186, 186, 200, 200, 202, 202, 239, 239, 244, 244, 255, 255, 268, 268, 274, 274, 292, 292, 294, 294, 301, 301, 414, 414, 415, 415, 434, 434, 435, 435, 569, 569, 570, 570, 581, 581, 583, 583]}, "dispersion_cm-1": {"(ζ, 0, 0)": {"ζ = 0": [-13, 0, 0, 0, 31, 41, 43, 43, 57, 67, 72, 80, 80, 81, 82, 82, 86, 88, 88, 89, 94, 94, 100, 101, 149, 149, 153, 157, 158, 174, 176, 176, 176, 177, 177, 180, 180, 184, 186, 193, 198, 201, 211, 240, 243, 258, 266, 266, 266, 268, 277, 281, 341, 341, 373, 374, 404, 425, 425, 428, 453, 455, 458, 509, 528, 531, 535, 541, 545, 557, 557, 588], "ζ = 1/4*": [22, 22, 28, 40, 42, 44, 48, 51, 57, 70, 70, 76, 77, 78, 81, 82, 86, 86, 89, 92, 96, 97, 119, 123, 127, 144, 151, 156, 160, 167, 169, 173, 174, 177, 178, 179, 187, 193, 193, 200, 201, 209, 218, 235, 245, 252, 264, 266, 266, 268, 276, 291, 319, 346, 353, 369, 409, 423, 429, 437, 446, 455, 458, 488, 529, 534, 536, 540, 555, 561, 567, 588], "ζ = 1/2": [34, 34, 36, 36, 46, 46, 62, 62, 70, 70, 75, 75, 77, 77, 83, 83, 83, 83, 89, 89, 91, 91, 122, 122, 150, 150, 155, 155, 156, 156, 170, 170, 173, 173, 177, 177, 185, 185, 198, 198, 221, 221, 237, 237, 246, 246, 266, 266, 272, 272, 274, 274, 318, 318, 358, 358, 418, 418, 435, 435, 456, 456, 459, 459, 531, 531, 539, 539, 564, 564, 583, 583]}, "(ζ, ζ, 0)": {"ζ = 0": [-13, 0, 0, 0, 31, 41, 43, 43, 57, 67, 72, 80, 80, 81, 82, 82, 86, 88, 88, 89, 94, 94, 100, 101, 149, 149, 153, 157, 158, 174, 176, 176, 176, 177, 177, 180, 180, 184, 186, 193, 198, 201, 211, 240, 243, 258, 266, 266, 266, 268, 277, 281, 341, 341, 373, 374, 404, 425, 425, 428, 453, 455, 458, 509, 528, 531, 535, 541, 545, 557, 557, 588], "ζ = 1/4*": [29, 30, 40, 43, 50, 50, 51, 58, 60, 70, 71, 72, 75, 77, 77, 81, 86, 89, 90, 98, 112, 113, 117, 124, 125, 132, 145, 151, 164, 165, 168, 173, 174, 176, 179, 184, 187, 193, 196, 212, 217, 218, 225, 235, 241, 249, 261, 268, 268, 269, 274, 289, 319, 330, 348, 350, 415, 432, 433, 434, 447, 448, 451, 477, 530, 534, 536, 540, 566, 571, 571, 590], "ζ = 1/2": [38, 38, 52, 52, 61, 61, 62, 62, 65, 65, 66, 66, 72, 72, 78, 78, 88, 88, 104, 104, 109, 109, 126, 126, 147, 147, 149, 149, 163, 163, 170, 170, 173, 173, 173, 173, 200, 200, 201, 201, 239, 239, 245, 245, 252, 252, 268, 268, 269, 269, 284, 284, 307, 307, 310, 310, 434, 434, 435, 435, 446, 446, 447, 447, 534, 534, 536, 536, 585, 585, 585, 585]}, "(0, 0, ζ)": {"ζ = 0": [-13, 0, 0, 0, 31, 43, 43, 43, 57, 67, 67, 80, 80, 82, 82, 86, 88, 88, 89, 94, 94, 100, 100, 115, 149, 149, 149, 157, 158, 174, 176, 176, 176, 177, 177, 180, 180, 184, 186, 193, 198, 201, 201, 211, 243, 243, 258, 266, 266, 266, 268, 281, 341, 341, 373, 379, 404, 425, 425, 428, 453, 455, 458, 458, 509, 528, 535, 535, 557, 557, 588, 627], "ζ = 1/4*": [-6, 25, 25, 35, 40, 44, 44, 50, 57, 62, 62, 71, 71, 85, 85, 86, 88, 88, 91, 91, 92, 110, 111, 111, 149, 149, 149, 158, 165, 176, 176, 176, 177, 177, 177, 178, 179, 179, 183, 190, 192, 201, 201, 207, 244, 244, 257, 265, 265, 274, 275, 283, 341, 341, 368, 373, 404, 413, 414, 414, 453, 455, 458, 458, 506, 543, 547, 547, 556, 556, 588, 631], "ζ = 1/2": [6, 38, 39, 42, 42, 46, 46, 51, 51, 57, 67, 67, 78, 82, 82, 83, 88, 93, 93, 93, 94, 100, 119, 119, 148, 149, 149, 158, 168, 173, 176, 177, 177, 177, 177, 178, 178, 180, 180, 183, 191, 202, 202, 205, 246, 246, 256, 264, 264, 281, 281, 286, 342, 342, 363, 368, 400, 404, 405, 405, 453, 456, 459, 459, 503, 554, 554, 555, 558, 558, 587, 635]}}, "density_of_states": {"bin_width_cm-1": 40, "percent_of_modes": [3, 16, 13, 8, 14, 7, 10, 3, 3, 1, 7, 4, 0, 5, 6, 0], "percent_imaginary": "<0.1"}, "mean_frequency_cm-1": null, "zero_point_energy_meV_per_atom": null, "vibrational_entropy_J_per_K_mol_atoms": null, "isochoric_heat_capacity_J_per_K_mol_atoms": null}, "structure": {"origin_choice": 2, "cell": {"a": 7.827, "c": 6.523}, "sites": [["Cs", "2a", 0.75, 0.25, 0], ["Cs", "2c", 0.25, 0.25, 0.0533], ["Fe", "4e", 0, 0, 0.5], ["F", "8i", 0.25, 0.5024, 0.4567], ["F", "8j", 0.0274, 0.0274, 0.7842]], "relaxed_in": "r²SCAN+U (U = 2.5 eV on Fe)", "starting_structure": "a calculated one from the Materials Project"}, "ground_state": {"method": "r²SCAN+U", "program": "our DFT code", "energy_above_hull_meV_per_atom": 0, "magnetic_order": "antiferromagnetic"}, "notes_on_the_results": {"notes": ["The force constants are from frozen waves at 6 distinct wavevectors, on a superlattice that is at least 13 Å across. One more wave was calculated, where the interpolation was imaginary.", "It isn't settled whether any mode is imaginary. The lowest calculated mode is 13i cm⁻¹ at Γ. That mode's stiffness is within the calculation's noise of zero. It has 88% of its kinetic energy on F and 12% on Cs, and moves the atoms mostly perpendicular to c. F moves furthest.", "The sums over the modes don't count as values, since they need every mode to be real, which is in doubt. With every imaginary mode taken as a real one of the same size, the sums over the zone give a mean frequency of 234 cm⁻¹, a zero-point energy of 43.5 meV per atom, and at 298 K an entropy of 30.7 and a heat capacity of 21.8 J/(K·mol of atoms). The lowest gap in the spectrum runs from 379 to 400 cm⁻¹.", "The forces are those of its calculated antiferromagnetic order at 0 K.", "The dispersion's lines are in the reciprocal axes of the conventional cell, and run from Γ up to the wave that doubles the primitive cell. A point with * is interpolated, which is least sure for the lowest branches, and can make a real mode imaginary. At ζ = 0 the longitudinal modes have their shift for that direction. Here the interpolation may well make the lowest modes too soft."]}, "run_times": {"this_property": ["Our DFT code, r²SCAN+U single point, 64 runs (spin-polarised): from 18 s (48 atoms, 16 k-points) to 3.7 min (144 atoms, 9 k-points) on 16 vCPUs (AMD EPYC), summing to 56 min.", "Our DFT code, PBEsol+U single point (48 atoms, 18 k-points, spin-polarised): 22 s on 4 vCPUs (AMD EPYC).", "Our DFT code, PBEsol+U single point (48 atoms, 75 k-points, spin-polarised): 20 s on 16 vCPUs (AMD EPYC).", "Our DFT code, PBEsol+U relaxation (48 atoms, 18 k-points, spin-polarised, 5 steps): 19 s on 16 vCPUs (AMD EPYC).", "Our DFT code, PBEsol+U single point with band energies, 2 runs (48 atoms, 75 k-points, spin-polarised): 28 s (bands at 6 k-points) and 38 s (bands at 16 k-points) on 16 vCPUs (AMD EPYC).", "Our DFT code, PBEsol+U DFPT permittivity and Born charges with their ground state (48 atoms, 36 k-points, further k-points of its own for the field's response, spin-polarised): 1.8 min on 16 vCPUs (AMD EPYC).", "phonopy, phonon spectrum and thermal properties from given force constants (24 atoms): 4 s on 4 vCPUs (AMD EPYC).", "phonopy, phonon density of states from given force constants (24 atoms): 2 s on 4 vCPUs (AMD EPYC).", "phonopy, phonon dispersion from given force constants (24 atoms): 2 s on 4 vCPUs (AMD EPYC).", "Together these used 16 vCPU-hours."]}}